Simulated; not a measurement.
{"series": "Capture at the levels of W_Hf–Zr_Hf in monoclinic HfO₂", "what_changes": "the charge", "about": "These values are gathered from the members' own records, and the series may have further members that aren't given here. A pair of members is compared in the methods that have both. The methods disagree on it if two put it in opposite orders, each by more than any stated margin, and it's otherwise too close to tell if one is within that margin. Signs are counted likewise. A percentage is null where the mean size is within the margin. Agreement between methods doesn't show that they're right.", "quantities": [{"quantity": "the level above the valence band, in eV", "methods_and_checks": ["DFT, in supercells of 120 to 224 sites, with the screened hybrid HSE06, r²SCAN with 1/ε∞ of exact exchange (DD-r²SCAN), the middle-range hybrid HISS and plain r²SCAN. Each has its own band edges and its own curves, along the line between the two charges' minima. A small v is a vacancy. HSE06's levels passed their lab check, missing 55 measured ones, mostly in Si, Ge and GaN, by 0.13 eV on average (10% of the gap), while HISS's and r²SCAN's failed it. HSE06's differences within a host missed by 0.14 eV, nearly their own mean size, its only three in oxides were about 0.4 eV too shallow, and no gate oxide or silicon nitride was checked."], "members": [{"member": "(+2/+1)", "HSE06": 2.82, "DD-r²SCAN": 3.15, "HISS": 3.15, "r²SCAN": 2.24}, {"member": "(+1/0)", "HSE06": 3.47, "DD-r²SCAN": 3.76, "HISS": 3.88, "r²SCAN": 2.78}, {"member": "(0/-1)", "note": "Its own record has further notes.", "HSE06": 5.23, "DD-r²SCAN": 5.78, "HISS": 5.94, "r²SCAN": 4.4}, {"member": "(-1/-2)", "note": "-2 is never the stable charge. Its own record has further notes. It's outside the gap in r²SCAN.", "HSE06": 5.52, "DD-r²SCAN": 6.13, "HISS": 6.45, "r²SCAN": 4.65}], "agreement": {"margin": 0.03, "all methods": {"on_each_member's_sign": {"agree": 4, "disagree": 0}, "on_each_pair's_order": {"agree": 6, "disagree": 0}}, "DD-r²SCAN against HSE06": {"on_each_member's_sign": {"agree": 4, "disagree": 0}, "on_each_pair's_order": {"agree": 6, "disagree": 0}, "mean_difference": 0.445, "mean_absolute_difference_as_percent_of_the_mean_size": 10.4, "mean_absolute_difference_in_changes_between_members_as_percent_of_their_mean_size": 12.0}, "HISS against HSE06": {"on_each_member's_sign": {"agree": 4, "disagree": 0}, "on_each_pair's_order": {"agree": 6, "disagree": 0}, "mean_difference": 0.595, "mean_absolute_difference_as_percent_of_the_mean_size": 14.0, "mean_absolute_difference_in_changes_between_members_as_percent_of_their_mean_size": 21.3}, "r²SCAN against HSE06": {"on_each_member's_sign": {"agree": 4, "disagree": 0}, "on_each_pair's_order": {"agree": 6, "disagree": 0}, "mean_difference": -0.742, "mean_absolute_difference_as_percent_of_the_mean_size": 17.4, "mean_absolute_difference_in_changes_between_members_as_percent_of_their_mean_size": 10.2}}}, {"quantity": "the mean of the two charges' relaxation energies, in eV", "methods_and_checks": ["DFT, in supercells of 120 to 224 sites, with the screened hybrid HSE06, r²SCAN with 1/ε∞ of exact exchange (DD-r²SCAN), the middle-range hybrid HISS and plain r²SCAN. Each has its own band edges and its own curves, along the line between the two charges' minima. A small v is a vacancy. These missed their lab check: 20 in HSE06, mostly in GaN, were too large by 0.17 eV on average (53% of their mean), as an offset and not a factor, though changes within a host were good to 28%."], "members": [{"member": "(+2/+1)", "HSE06": 0.92, "DD-r²SCAN": 0.95, "r²SCAN": 0.84}, {"member": "(+1/0)", "HSE06": 0.98, "DD-r²SCAN": 1.02, "HISS": 1.06, "r²SCAN": 0.89}, {"member": "(0/-1)", "note": "Its own record has further notes. r²SCAN's rests on an extended curve.", "HSE06": 0.77, "DD-r²SCAN": 0.82, "HISS": 0.86, "r²SCAN": 0.64}, {"member": "(-1/-2)", "note": "-2 is never the stable charge. Its own record has further notes.", "HSE06": 0.95, "DD-r²SCAN": 0.99, "HISS": 0.99, "r²SCAN": 0.84}]}, {"quantity": "the classical barrier to capturing an electron, in eV, where the level is in the gap and the curves give one under 2.5", "methods_and_checks": ["DFT, in supercells of 120 to 224 sites, with the screened hybrid HSE06, r²SCAN with 1/ε∞ of exact exchange (DD-r²SCAN), the middle-range hybrid HISS and plain r²SCAN. Each has its own band edges and its own curves, along the line between the two charges' minima. A small v is a vacancy. These missed their lab check: half of 16 in HSE06 were 0.12 to 2.3 eV where the measured activation energy is under 0.09, so a high one doesn't show that the real capture is slow."], "members": [{"member": "(+2/+1)", "note": "HSE06's rests on an extended curve."}, {"member": "(+1/0)", "note": "HSE06's rests on an extended curve."}, {"member": "(0/-1)", "note": "Its own record has further notes. DD-r²SCAN's rests on an extended curve.", "HSE06": 0.02, "DD-r²SCAN": 0.0, "HISS": 0.01, "r²SCAN": 0.07}, {"member": "(-1/-2)", "note": "-2 is never the stable charge. Its own record has further notes.", "DD-r²SCAN": 0.06}]}, {"quantity": "the classical barrier to capturing a hole, in eV, where the level is in the gap and the curves give one under 2.5", "methods_and_checks": ["DFT, in supercells of 120 to 224 sites, with the screened hybrid HSE06, r²SCAN with 1/ε∞ of exact exchange (DD-r²SCAN), the middle-range hybrid HISS and plain r²SCAN. Each has its own band edges and its own curves, along the line between the two charges' minima. A small v is a vacancy. These missed their lab check: half of 16 in HSE06 were 0.12 to 2.3 eV where the measured activation energy is under 0.09, so a high one doesn't show that the real capture is slow."], "members": [{"member": "(+2/+1)"}, {"member": "(+1/0)", "note": "HSE06's, DD-r²SCAN's, HISS's and r²SCAN's rest on an extended curve."}, {"member": "(0/-1)", "note": "Its own record has further notes. HSE06's is over 2.5."}, {"member": "(-1/-2)", "note": "-2 is never the stable charge. Its own record has further notes. HSE06's is over 2.5."}]}]}